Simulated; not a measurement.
{"material": "amorphous SiO₂/largely crystalline HfO₂ with an oxide layer of 50% Mg and 50% Ti", "family": "dipole layers between amorphous silica and largely crystalline hafnia", "design": {"dopant": "Mg", "codopant": "Ti", "share": 50}, "added_cations_1e14_per_cm2": {"Mg": 3.63, "Ti": 3.63}, "method": "Learned potentials made this structure. NEP89 quenched the two films, and PET-MAD relaxed them, and then, with every mass set to 25 u, melted the middle of the stack at 5000 K, held it at 3200 K for 4.5 ps, cooled it to 1400 K in 9 ps and then to 100 K, and relaxed it. r²SCAN at 500 eV (PAW, Γ point, dipole correction) then relaxed it for up to 12 steps, towards 0.12 eV/Å. Atoms tagged 0 stayed where the potentials put them, and those tagged 2 moved as one body. The undoped stacks' and crystalline oxides' values were calculated beforehand in the DFT code, with the same PAW files. A threshold shift is the vacuum step of a blank, which is the same stack with a layer of HfO₂, less this stack's.", "check_against_measurements": "This method missed its check: for six elements, differences between mean shifts were 0.32 V off, where 0.25 was allowed and predicting no change gives 0.44. That supports a large change's direction, and not its size. The other quantities are unchecked. Measured with Ti alone, in other stacks: about +0.25 V for 1 nm of its oxide (Maeng et al., Applied Physics Letters 96, 082905, 2010).", "limits": "There is no silicon channel, gate metal or fixed charge, and the layer was put at the interface by hand. The potentials have no explicit long-range electrostatics. PET-MAD's energies favour large dipoles more than r²SCAN's do, so it probably exaggerates differences between layers. The slab's free faces can set its gap. The melt's height is fixed by an assumed volume for each oxide, which the added thickness mostly repeats.", "note": "This is one small glass. Its step scatters from glass to glass by 0.6 to 1.2 V, depending on the layer, so only the mean of many is a prediction. A state's shares are as the DFT code divides it among the atoms, and another division would give other shares.", "zero_of_the_shifts": "The blank only adds HfO₂ to HfO₂, which should shift nothing, yet its vacuum step lies 0.26 ± 0.05 V from that of the stack with no layer, for an unknown cause. So the zero of these shifts is unsure by about that much, and those from the blank were mostly more negative than the measured ones. This layer's mean shift is negative from the blank and positive from the stack with no layer, so the calculation doesn't show which way it moves a threshold.", "threshold_shift_of_all_cells_V": {"mean": -0.203, "standard_error": 0.084, "cells": 128, "mean_from_the_stack_with_no_layer": 0.062}, "r2SCAN": {"vacuum_step_hafnia_less_silica_eV": -1.74, "slab_gap_eV": 3.014, "highest_filled_state_shares": {"O": 0.94, "Si": 0.04, "Hf": 0.0, "Ti": 0.0, "Mg": 0.02}, "lowest_empty_state_shares": {"O": 0.21, "Si": 0.0, "Hf": 0.03, "Ti": 0.75, "Mg": 0.0}, "threshold_shift_V": 0.326, "largest_force_left_eV_per_angstrom": 0.038, "dopants": {"Mg": {"effective_coordination_number": 4.27, "oxygen_bond_angstrom": 2.021, "share_of_its_oxygens_on_Si": 0.43, "share_of_its_oxygens_on_Hf": 0.43}, "Ti": {"effective_coordination_number": 4.36, "oxygen_bond_angstrom": 1.897, "share_of_its_oxygens_on_Si": 0.12, "share_of_its_oxygens_on_Hf": 0.69}}, "Si_O_Si_bridges": 42, "oxygens_on_one_Si": 12, "O_O_bonds": 0}, "structure_from_the_learned_potentials": {"cell_angstrom": [10.5, 10.5, 28.0], "elements": "O O O O O Si Si O Si Si Si O Si Si O O O Si O Si Si O O Si Si Si O O O O O Si O O O O O O O O Si O O O Si O O O O O O O O Si O O O Si Si O Si Si Si O Si O Si O O O O O Hf O O O Hf O Hf O O O O O O O Hf O O O Hf Hf O O O O Hf O O O O O O Hf Hf O Hf O Hf O O Hf O O Hf Hf O O Hf O Hf O Hf O Hf O Hf O O Hf O Hf O O Hf O O O O O O O Hf Hf Ti O O O Mg Mg Mg O O Mg Ti O O Ti O Ti O O O O", "tags": "10101100000011110010110100110001001100111010000101011100101101001011011021122222121211221221222121211111111222211122211221121112221212122121121111111111111111111111", "positions_angstrom": [[8.113, 7.107, 11.088], [6.463, 9.793, 5.04], [9.38, 5.434, 12.687], [7.145, 3.904, 5.421], [2.351, 6.663, 16.901], [9.268, 0.88, 8.775], [5.062, 9.721, 5.878], [4.737, 3.018, 5.964], [2.286, 0.317, 5.958], [1.471, 7.931, 7.227], [6.609, 5.971, 8.313], [3.157, 4.156, 7.694], [1.322, 2.103, 14.406], [8.397, 5.546, 11.393], [1.075, 8.118, 8.796], [6.986, 4.735, 12.064], [5.326, 6.929, 7.939], [5.747, 4.28, 6.156], [0.98, 3.565, 13.687], [3.699, 2.698, 7.154], [0.695, 9.252, 9.898], [5.22, 3.221, 10.66], [3.79, 0.089, 5.322], [5.705, 4.731, 10.989], [8.681, 3.822, 5.989], [6.807, 9.943, 8.307], [9.858, 10.089, 9.528], [3.026, 9.704, 12.444], [4.597, 8.189, 5.768], [6.177, 4.528, 7.706], [0.676, 4.201, 8.333], [4.131, 2.179, 9.94], [8.748, 3.639, 7.609], [8.982, 10.395, 5.101], [0.914, 0.785, 13.574], [6.479, 5.617, 9.869], [1.889, 9.407, 6.669], [8.011, 6.479, 7.592], [9.696, 2.255, 9.539], [7.629, 0.807, 8.707], [2.205, 4.304, 9.01], [4.516, 2.015, 8.373], [1.992, 10.246, 9.975], [9.978, 0.842, 7.317], [9.97, 1.032, 5.701], [5.452, 10.163, 7.417], [8.366, 7.775, 5.278], [2.691, 3.026, 9.969], [2.732, 6.909, 6.974], [7.331, 8.546, 14.469], [0.962, 0.732, 5.094], [0.486, 8.678, 11.38], [4.23, 0.671, 10.59], [3.15, 6.672, 10.973], [9.45, 2.54, 5.342], [2.49, 1.681, 6.831], [3.547, 8.174, 10.401], [7.912, 9.303, 5.619], [3.296, 9.796, 10.864], [6.75, 9.018, 9.659], [9.066, 6.73, 6.333], [7.12, 8.45, 11.179], [4.341, 6.862, 6.629], [4.889, 5.607, 5.724], [8.352, 9.488, 13.612], [9.337, 5.275, 5.651], [9.686, 3.764, 8.935], [5.811, 8.158, 12.019], [0.046, 7.358, 6.663], [2.498, 5.706, 9.791], [9.083, 4.751, 10.115], [7.828, 9.237, 7.253], [9.628, 9.432, 21.42], [9.524, 5.992, 19.239], [4.277, 6.959, 14.744], [0.241, 0.683, 21.141], [6.96, 7.682, 22.511], [5.808, 2.432, 22.95], [4.369, 2.431, 21.431], [3.0, 9.424, 22.893], [9.439, 9.486, 19.28], [0.556, 5.933, 22.956], [2.558, 2.484, 17.481], [5.809, 5.936, 22.95], [4.596, 0.847, 17.224], [9.566, 2.44, 19.333], [6.96, 4.183, 22.516], [2.999, 5.927, 22.904], [4.758, 7.609, 17.25], [0.242, 4.181, 21.144], [9.625, 2.433, 21.423], [8.035, 7.584, 18.809], [2.963, 0.681, 20.945], [5.489, 4.181, 21.134], [3.0, 2.423, 22.909], [1.125, 0.658, 18.546], [9.627, 5.933, 21.419], [7.196, 2.453, 18.314], [0.556, 2.43, 22.96], [9.516, 4.118, 17.332], [4.551, 4.36, 17.181], [4.081, 9.453, 19.28], [6.803, 5.876, 15.533], [1.143, 9.352, 13.128], [0.42, 2.523, 17.72], [9.403, 0.794, 17.229], [3.15, 0.725, 18.684], [5.49, 7.679, 21.125], [4.371, 5.929, 21.43], [2.966, 7.669, 20.945], [8.247, 2.436, 22.888], [0.303, 6.029, 17.503], [1.816, 8.441, 14.774], [3.932, 5.937, 19.33], [1.708, 7.678, 22.53], [1.707, 4.178, 22.536], [8.216, 4.182, 20.931], [7.074, 5.896, 18.454], [3.258, 4.107, 18.759], [8.216, 0.687, 20.931], [6.957, 0.683, 22.514], [9.353, 7.822, 17.161], [4.379, 2.692, 15.947], [8.247, 9.433, 22.881], [0.324, 9.421, 17.807], [6.297, 2.464, 15.33], [7.991, 0.635, 18.689], [2.964, 4.17, 20.952], [0.557, 9.43, 22.957], [4.373, 9.429, 21.422], [7.043, 0.237, 16.652], [1.709, 0.679, 22.532], [0.318, 2.212, 15.721], [0.244, 7.683, 21.136], [8.149, 4.166, 18.776], [5.809, 9.432, 22.944], [8.248, 5.936, 22.883], [2.456, 9.35, 17.308], [8.218, 7.68, 20.929], [1.033, 7.74, 18.655], [1.309, 4.458, 18.349], [5.487, 0.683, 21.129], [8.17, 1.699, 15.618], [3.132, 7.692, 18.714], [5.17, 5.938, 16.135], [8.354, 0.531, 14.136], [8.579, 3.517, 14.565], [9.771, 8.78, 14.007], [3.556, 5.597, 13.475], [5.452, 8.424, 13.859], [8.78, 7.374, 15.241], [8.027, 9.54, 12.019], [6.875, 9.272, 18.598], [6.694, 4.207, 14.286], [5.552, 9.775, 17.004], [2.38, 6.679, 12.366], [4.129, 2.403, 19.401], [10.008, 4.559, 14.15], [10.217, 5.878, 15.455], [3.142, 8.145, 15.848], [4.676, 9.418, 15.437], [4.671, 4.429, 14.665], [2.902, 2.127, 14.779], [4.451, 5.623, 11.528]]}, "structure_after_r2SCAN": {"cell_angstrom": [10.5, 10.5, 28.0], "elements": "O O O O O Si Si O Si Si Si O Si Si O O O Si O Si Si O O Si Si Si O O O O O Si O O O O O O O O Si O O O Si O O O O O O O O Si O O O Si Si O Si Si Si O Si O Si O O O O O Hf O O O Hf O Hf O O O O O O O Hf O O O Hf Hf O O O O Hf O O O O O O Hf Hf O Hf O Hf O O Hf O O Hf Hf O O Hf O Hf O Hf O Hf O Hf O O Hf O Hf O O Hf O O O O O O O Hf Hf Ti O O O Mg Mg Mg O O Mg Ti O O Ti O Ti O O O O", "tags": "10101100000011110010110100110001001100111010000101011100101101001011011021122222121211221221222121211111111222211122211221121112221212122121121111111111111111111111", "positions_angstrom": [[8.229, 7.136, 10.946], [6.463, 9.793, 5.04], [9.413, 5.514, 12.607], [7.145, 3.904, 5.421], [2.737, 6.689, 16.525], [9.27, 0.876, 8.773], [5.062, 9.721, 5.878], [4.737, 3.018, 5.964], [2.286, 0.317, 5.958], [1.471, 7.931, 7.227], [6.609, 5.971, 8.313], [3.157, 4.156, 7.694], [1.548, 2.239, 13.942], [8.44, 5.58, 11.307], [1.098, 8.132, 8.795], [7.025, 4.78, 11.995], [5.326, 6.929, 7.939], [5.747, 4.28, 6.156], [1.194, 3.657, 13.16], [3.699, 2.698, 7.154], [0.722, 9.279, 9.876], [5.247, 3.235, 10.646], [3.79, 0.089, 5.322], [5.714, 4.755, 10.949], [8.681, 3.822, 5.989], [6.807, 9.943, 8.307], [9.873, 10.088, 9.516], [3.115, 9.642, 12.42], [4.597, 8.189, 5.768], [6.177, 4.528, 7.706], [0.676, 4.201, 8.333], [4.142, 2.197, 9.938], [8.748, 3.639, 7.609], [8.982, 10.395, 5.101], [1.023, 0.874, 13.263], [6.522, 5.635, 9.86], [1.889, 9.407, 6.669], [8.011, 6.479, 7.592], [9.712, 2.245, 9.536], [7.632, 0.8, 8.72], [2.201, 4.309, 9.0], [4.516, 2.015, 8.373], [2.021, 10.275, 9.963], [9.978, 0.842, 7.317], [9.97, 1.032, 5.701], [5.452, 10.163, 7.417], [8.366, 7.775, 5.278], [2.705, 3.046, 9.972], [2.732, 6.909, 6.974], [7.432, 8.617, 14.339], [0.962, 0.732, 5.094], [0.541, 8.713, 11.358], [4.249, 0.694, 10.598], [3.146, 6.715, 10.884], [9.45, 2.54, 5.342], [2.49, 1.681, 6.831], [3.582, 8.204, 10.316], [7.912, 9.303, 5.619], [3.332, 9.801, 10.826], [6.731, 8.981, 9.597], [9.066, 6.73, 6.333], [7.179, 8.416, 11.07], [4.341, 6.862, 6.629], [4.889, 5.607, 5.724], [8.417, 9.578, 13.459], [9.337, 5.275, 5.651], [9.699, 3.743, 8.916], [5.89, 7.996, 11.87], [0.046, 7.358, 6.663], [2.474, 5.735, 9.734], [9.105, 4.736, 10.078], [7.828, 9.237, 7.253], [10.023, 9.485, 20.992], [9.914, 6.031, 18.848], [4.365, 7.046, 14.416], [0.636, 0.736, 20.713], [7.355, 7.735, 22.083], [6.203, 2.485, 22.522], [4.764, 2.484, 21.003], [3.395, 9.477, 22.465], [9.838, 9.539, 18.796], [0.951, 5.986, 22.528], [2.913, 2.546, 17.059], [6.204, 5.989, 22.522], [4.898, 0.901, 16.837], [9.946, 2.496, 18.908], [7.356, 4.236, 22.088], [3.394, 5.98, 22.476], [5.055, 7.705, 16.852], [0.637, 4.234, 20.716], [10.02, 2.486, 20.995], [8.427, 7.605, 18.401], [3.358, 0.734, 20.517], [5.884, 4.234, 20.706], [3.395, 2.476, 22.481], [1.479, 0.716, 18.039], [10.022, 5.986, 20.991], [7.753, 2.482, 17.585], [0.952, 2.483, 22.532], [9.908, 4.236, 16.939], [4.895, 4.39, 16.814], [4.541, 9.518, 18.863], [6.958, 5.94, 15.17], [1.204, 9.414, 13.08], [0.783, 2.605, 17.295], [9.78, 0.772, 16.738], [3.488, 0.767, 18.296], [5.885, 7.732, 20.697], [4.766, 5.982, 21.002], [3.361, 7.722, 20.517], [8.642, 2.489, 22.46], [0.667, 6.094, 17.104], [1.656, 8.848, 15.037], [4.321, 5.993, 18.916], [2.104, 7.731, 22.102], [2.102, 4.23, 22.108], [8.611, 4.235, 20.503], [7.463, 5.915, 18.071], [3.616, 4.174, 18.374], [8.611, 0.74, 20.503], [7.352, 0.736, 22.086], [9.677, 7.794, 16.75], [4.543, 2.735, 15.55], [8.642, 9.486, 22.453], [0.736, 9.466, 17.204], [6.42, 2.482, 14.925], [8.426, 0.567, 18.244], [3.359, 4.223, 20.524], [0.952, 9.483, 22.529], [4.768, 9.482, 20.994], [7.298, 0.228, 16.356], [2.104, 0.732, 22.104], [0.643, 2.537, 15.294], [0.639, 7.736, 20.708], [8.543, 4.206, 18.345], [6.204, 9.485, 22.516], [8.643, 5.989, 22.455], [2.896, 9.427, 17.07], [8.613, 7.733, 20.5], [1.387, 7.815, 18.204], [1.682, 4.508, 17.946], [5.882, 0.736, 20.701], [8.278, 1.834, 15.4], [3.484, 7.753, 18.348], [5.326, 5.992, 15.781], [8.498, 0.621, 13.918], [8.736, 3.586, 14.362], [9.828, 8.825, 13.79], [3.554, 5.602, 13.295], [5.606, 8.443, 13.646], [8.954, 7.335, 14.888], [8.001, 9.574, 11.886], [7.258, 9.265, 18.24], [6.855, 4.252, 13.994], [5.806, 9.788, 16.708], [2.378, 6.751, 12.282], [4.498, 2.461, 18.977], [10.23, 4.532, 13.918], [10.585, 5.912, 15.081], [3.357, 8.291, 15.508], [4.805, 9.501, 15.121], [4.786, 4.506, 14.362], [3.129, 2.191, 14.279], [4.43, 5.635, 11.414]]}, "run_times": ["melt and quench of 2 cells with the learned potential PET-MAD, 64 runs (164 atoms): 3,174 to 5,339 s each on 4 vCPUs (AMD EPYC, Intel Xeon).", "r²SCAN relaxation, 128 runs (164 atoms): 105 to 850 s each on 16 vCPUs (AMD EPYC, Intel Xeon).", "HSE06 single point, 4 runs (164 atoms): 424 to 1,184 s each on 16 vCPUs (AMD EPYC, Intel Xeon)."]}